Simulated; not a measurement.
{"formula": "Ti2IBr2Cl", "space_group": "Pmn2_1", "property": "magnetic ground state among collinear orders", "method": {"name": "r²SCAN+U+rVV10 (U = 1.4 eV on Ti)", "program": "dft", "known_error": "On oxides and halides with a U in our tests, it told rightly whether a magnet has a net moment or is an antiferromagnet in 158 of 184, missed measured ordered moments by 0.3 μB on average, and gave an order to 10 of 11 that really have none. Its competing phases and elements may have used any of our builds. Put on one zero, their energies agreed within 0.13 meV per atom in nine of ten, but about one magnetic run in fifty ended in another state."}, "notes": ["The moments are spins alone, and a site's is that within a sphere whose radius is about 0.4 of its atom's shortest bond.", "A label such as Ti1 counts that element's sites, in the structure's order.", "The values with spin–orbit coupling rest on a further run, with no atom moved and the spins started along c. All the others leave it out.", "In our tests on five chlorides and bromides, the gap in r²SCAN with a U was up to 1.5 eV too narrow."], "caution": "Some of these results are doubtful; see the notes after them.", "values": {"magnetic_order": "antiferromagnetic", "kind_of_order_is_decided_in_this_method": true, "net_moment_μB_per_formula_unit": 0.0, "site_moments_μB": {"Ti1": [1.56, -1.56], "Ti2": [1.57, -1.57]}, "with_spin_orbit": {"sizes_of_spin_moments_μB": {"Ti": 1.56}}, "without_it_on_the_same_k_points": {"sizes_of_spin_moments_μB": {"Ti": 1.56}}, "list_of_orders": [{"order": "the ground state's order (spins opposed in all of the Ti1–Ti2 pairs at 3.87 Å, 2/3 at 6.81 Å, all at 6.89 Å and none at 6.92 Å)", "energy_meV_per_magnetic_atom": -17.3}, {"order": "spins opposed in all of the Ti1–Ti2 pairs at 3.87 Å, all at 6.81 Å, all at 6.89 Å and all at 6.92 Å", "energy_meV_per_magnetic_atom": -17.2}, {"order": "spins opposed in half of the Ti1–Ti2 pairs at 3.87 Å, 1/3 at 6.81 Å, half at 6.89 Å and all at 6.92 Å", "energy_meV_per_magnetic_atom": -15.9}, {"order": "spins opposed in half of the Ti1–Ti2 pairs at 3.87 Å, 2/3 at 6.81 Å, half at 6.89 Å and all at 6.92 Å", "energy_meV_per_magnetic_atom": -15.9}, {"order": "parallel spins", "energy_meV_per_magnetic_atom": 0}]}, "structure": {"cell": {"a": 3.944, "b": 6.734, "c": 13.041}, "sites": [["Ti", "2a", 0, -0.09, -0.0041], ["Ti", "2a", 0, 0.5778, 0.5], ["I", "2a", 0, 0.9224, 0.6335], ["Br", "2a", 0, 0.2496, 0.3796], ["Br", "2a", 0, 0.253, 0.8843], ["Cl", "2a", 0, 0.5824, 0.0982]], "relaxed_in": "r²SCAN+U+rVV10 (U = 1.4 eV on Ti)", "starting_structure": "a calculated one from the Open Quantum Materials Database"}, "ground_state": {"method": "r²SCAN+U+rVV10", "program": "dft", "energy_above_hull_meV_per_atom": 16}, "notes_on_the_results": {"notes": ["By their coarse meshes of k-points, the list's energies can be several meV off.", "The crystal's relaxation moved far from the starting structure.", "Spins are opposed in all of the Ti1–Ti2 pairs at 3.83 Å and in none of the Ti1–Ti1 pairs at 3.94 Å. The spins form alternating (100) layers, 2.0 Å apart.", "This is the lowest state found from 24 collinear starts. The list's distances and energies, per Ti, are from rougher runs with fewer k-points, on the structure relaxed from parallel spins. With the two compared states relaxed and with the full k-points, this state lies 18.5 meV per Ti below parallel spins. The list leaves out further states, from −15.9 up.", "The electrons with a U may settle in several states, and this is the lowest that a search found in this cell. A run that starts from free atoms' orbitals, with high parallel spins, ends instead in another insulating state. Before DFT's relaxation, which may have begun from a structure that a learned potential had relaxed, that lies 19 meV per atom above the lowest state that a search of the orbitals finds."]}}